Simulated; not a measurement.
{"material": "K₀.₅Ag₀.₅NbO₃/KNbO₃ on KNbO₃(001)", "family": "junctions of perovskite oxides", "design": {"substrate": "KNbO3", "face": "001", "first": "K0.5Ag0.5NbO3", "second": "KNbO3"}, "junction": "K₀.₅Ag₀.₅NbO₃/KNbO₃ on KNbO₃(001)", "structure": "perovskite", "substrate": "KNbO₃", "face": "(001)", "method": {"program": "dft", "version": "0.2.0 for most permittivities and relaxations of superlattices", "settings": "PAW at 520 eV. Each layer is relaxed in r²SCAN as a strained bulk crystal. Its band edges are those of a dielectric-dependent hybrid, which is PBE0 with its share of exact exchange set once to the inverse of the layer's electronic permittivity in r²SCAN. r²SCAN adds the shifts from a finer k-mesh and from spin–orbit coupling. The potentials at the atoms of an r²SCAN superlattice line up the two layers, whose middles are held while the interfaces relax, and the barriers are the mean of its two interfaces'."}, "check_against_measurements": {"summary": "The barrier for holes was compared with five measured junctions (Schafranek et al., 2011; Treske et al., 2015; Baniecki et al., 2017; Kim et al., 2019; Hoffmann et al., 2026), which are too few for a verdict. Two of the five are photoemission values that their authors think 0.3 and 0.4 eV too small, and two more junctions were left out since laboratories disagree. Its mean error was 0.58 eV in a value, more than the measured values' mean size of 0.34 eV, and 0.43 eV in a change between two junctions, which beats predicting no change (0.73 eV) only through one of the five. Two barriers calculated as 1.1 eV were measured as 0.16 and 0.30 eV, and one calculated as −0.54 eV as 0.15 eV. HSE06, which hadn't been chosen beforehand, did better on the same five, with 0.37 eV in a value and 0.16 eV in a change. The barrier for electrons did worse than predicting no change, with a mean error of 1.2 eV on six junctions, whose values were derived from valence offsets and gaps, or from tunnelling fits that their authors call underestimates (Kim et al., 2017 and 2019; Cho et al., 2021). Alloys and the gaps are unchecked.", "properties": {"barrier for holes": {"bar": "missed, with too few cases, an error in a change of 0.43 eV, against a bar of 0.35 and 0.73 for predicting no change, and an error in a value of 0.58 eV, against a bar of 0.17", "least_change_taken_as_resolved": "0.75 eV"}}, "failed": {"barrier for electrons": "an error in a change of 0.83 eV, against a bar of 0.13 and 0.27 for predicting no change"}}, "warnings": "An alloy is one small ordered cell, the interfaces are undoped, and the atoms don't vibrate. Whether a layer could be grown, or would relax its strain, separate or take another structure, is untested. Each bulk layer keeps a centre of inversion, so a ferroelectric is calculated unpolarised. The superlattice's free planes can polarise. In five junctions with a titanate, barring their moves in the plane changed the r²SCAN line-up by up to 0.05 eV. Relaxed in the DFT code's r²SCAN, eleven alloys' lattice constants lay from 0.1% below to 0.8% above the interpolated ones, so an alloy's strains can be out by that much. Two B cations in equal amounts are in rock-salt order, whose gap may be far from a random alloy's. The layers share an AO plane at one interface and a BO₂ plane at the other, and the barriers are the mean of the two. Those planes leave no charge even where the cations' valences differ, so any electron gas is left out.", "definitions": "The barrier for electrons is the second layer's conduction edge less the first's, and that for holes is the first's valence edge less the second's. Of the four methods, the last is the result, and the only one that the check against measurements speaks of. The substrate only sets the lattice in the plane. Strain is positive under tension, against a lattice that in an alloy is interpolated linearly between calculated ones.", "barriers_from_the_first_layer_into_the_second_eV": {"r²SCAN": {"electrons": -0.083, "holes": 0.178}, "HSE06": {"electrons": -0.09, "holes": 0.181}, "dielectric-dependent hybrid": {"electrons": -0.059, "holes": 0.251}, "that hybrid with spin–orbit coupling": {"electrons": -0.081, "holes": 0.259}}, "calculated_alignment": "between straddling and staggered, as one barrier is under 0.1 eV", "layers": [{"material": "K₀.₅Ag₀.₅NbO₃", "is_an_ordered_model_of_an_alloy": true, "strains_along_the_cell_vectors_in_the_plane_percent": [0.87, 0.87], "principal_strains_in_the_plane_percent": [0.87, 0.87], "strain_along_the_growth_percent": 0.21, "mean_bonds_A": {"Nb–O": 1.994}, "mean_B_O_B_angles_degrees": {"in the plane": 179.9, "across the plane": 179.9}, "electronic_permittivity_r2scan": 6.23, "share_of_exact_exchange": 0.161, "orbitals_of_the_edges_r2scan": {"valence": {"O 2p": 0.842, "Ag 4d": 0.157}, "conduction": {"Nb 4d": 1.0}}, "gap_eV": {"r²SCAN": 1.853, "HSE06": 2.738, "dielectric-dependent hybrid": 2.741, "that hybrid with spin–orbit coupling": 2.712}, "structure_before_relaxing_A": {"symbols": ["O", "O", "O", "O", "O", "O", "O", "O", "O", "O", "O", "O", "Nb", "Nb", "Nb", "Nb", "K", "Ag", "K", "Ag"], "cell": [[5.652, 0.0, 0.0], [0.0, 5.652, 0.0], [0.0, 0.0, 7.88271]], "positions": [[1.2717, 1.5543, -0.197064], [4.0977, 1.2717, 0.197064], [1.5543, 4.3803, -0.197064], [4.3803, 4.0977, 0.197064], [0.282606, 0.0, 1.970677], [2.543394, 2.826, 1.970677], [1.2717, 1.5543, 4.138419], [4.0977, 1.2717, 3.744291], [1.5543, 4.3803, 4.138419], [4.3803, 4.0977, 3.744291], [-0.282606, 0.0, 5.912032], [3.108606, 2.826, 5.912032], [0.0, 0.0, 0.0], [2.826, 2.826, 0.0], [0.0, 0.0, 3.941355], [2.826, 2.826, 3.941355], [2.826, 0.0, 1.970677], [0.0, 2.826, 1.970677], [2.826, 0.0, 5.912032], [0.0, 2.826, 5.912032]]}, "structure_after_relaxing_A": {"symbols": ["O", "O", "O", "O", "O", "O", "O", "O", "O", "O", "O", "O", "Nb", "Nb", "Nb", "Nb", "K", "Ag", "K", "Ag"], "cell": [[5.652, 0.0, 0.0], [0.0, 5.652, 0.0], [0.0, 0.0, 7.94062]], "positions": [[1.413291, 1.412703, 7.938977], [4.240453, 1.414443, 9.9e-05], [1.411547, 4.237557, 7.940521], [4.238709, 4.239297, 0.001643], [0.000797, 0.001142, 1.985155], [2.824466, 2.825104, 1.985155], [1.413291, 1.412703, 3.971953], [4.240453, 1.414443, 3.970211], [1.411547, 4.237557, 3.970409], [4.238709, 4.239297, 3.968667], [5.651203, -0.001142, 5.955465], [2.827534, 2.826896, 5.955465], [0.0, -0.0, -0.0], [2.826, 2.826, -0.0], [0.0, -0.0, 3.97031], [2.826, 2.826, 3.97031], [2.8258, 5.9e-05, 1.985155], [-7.6e-05, 2.825878, 1.985155], [2.8262, -5.9e-05, 5.955465], [7.6e-05, 2.826122, 5.955465]]}}, {"material": "KNbO₃", "is_an_ordered_model_of_an_alloy": false, "strains_along_the_cell_vectors_in_the_plane_percent": [0.0, 0.0], "principal_strains_in_the_plane_percent": [0.0, 0.0], "strain_along_the_growth_percent": 0.0, "mean_bonds_A": {"Nb–O": 1.998}, "mean_B_O_B_angles_degrees": {"in the plane": 180.0, "across the plane": 180.0}, "electronic_permittivity_r2scan": 5.73, "share_of_exact_exchange": 0.174, "orbitals_of_the_edges_r2scan": {"valence": {"O 2p": 1.0}, "conduction": {"Nb 4d": 1.0}}, "gap_eV": {"r²SCAN": 1.947, "HSE06": 2.828, "dielectric-dependent hybrid": 2.934, "that hybrid with spin–orbit coupling": 2.889}, "structure_before_relaxing_A": {"symbols": ["O", "O", "O", "O", "O", "O", "O", "O", "O", "O", "O", "O", "Nb", "Nb", "Nb", "Nb", "K", "K", "K", "K"], "cell": [[5.652, 0.0, 0.0], [0.0, 5.652, 0.0], [0.0, 0.0, 7.992]], "positions": [[1.2717, 1.5543, -0.199828], [4.0977, 1.2717, 0.199828], [1.5543, 4.3803, -0.199828], [4.3803, 4.0977, 0.199828], [0.28256, 0.0, 1.998], [2.54344, 2.826, 1.998], [1.2717, 1.5543, 4.195828], [4.0977, 1.2717, 3.796172], [1.5543, 4.3803, 4.195828], [4.3803, 4.0977, 3.796172], [-0.28256, 0.0, 5.994], [3.10856, 2.826, 5.994], [0.0, 0.0, 0.0], [2.826, 2.826, 0.0], [0.0, 0.0, 3.996], [2.826, 2.826, 3.996], [2.826, 0.0, 1.998], [0.0, 2.826, 1.998], [2.826, 0.0, 5.994], [0.0, 2.826, 5.994]]}, "structure_after_relaxing_A": {"symbols": ["O", "O", "O", "O", "O", "O", "O", "O", "O", "O", "O", "O", "Nb", "Nb", "Nb", "Nb", "K", "K", "K", "K"], "cell": [[5.652, 0.0, 0.0], [0.0, 5.652, 0.0], [0.0, 0.0, 7.992261]], "positions": [[1.413109, 1.412932, 7.992041], [4.239109, 1.413068, 0.00022], [1.412891, 4.238932, 7.992041], [4.238891, 4.239068, 0.00022], [-0.000508, -0.000347, 1.998065], [2.826508, 2.825653, 1.998065], [1.413109, 1.412932, 3.99635], [4.239109, 1.413068, 3.99591], [1.412891, 4.238932, 3.99635], [4.238891, 4.239068, 3.99591], [5.652508, 0.000347, 5.994196], [2.825492, 2.826347, 5.994196], [0.0, -0.0, 0.0], [2.826, 2.826, 0.0], [0.0, -0.0, 3.99613], [2.826, 2.826, 3.99613], [2.825328, -0.000307, 1.998065], [0.000672, 2.825693, 1.998065], [2.826672, 0.000307, 5.994196], [-0.000672, 2.826307, 5.994196]]}}], "superlattice": {"thicknesses_A": {"K₀.₅Ag₀.₅NbO₃": 21.8, "KNbO₃": 26.0}, "atoms_held": [1, 3, 6, 8, 11, 14, 17, 20, 23, 26, 29, 31, 34, 36, 39, 42, 45, 48, 51, 53, 56, 59, 63, 66, 70, 73, 76, 79, 82, 85, 89, 92, 95, 98, 102, 105, 108, 111, 115, 118], "structure_before_relaxing_A": {"symbols": ["O", "O", "O", "O", "O", "O", "O", "O", "O", "O", "O", "O", "O", "O", "O", "O", "O", "O", "O", "O", "O", "O", "O", "O", "O", "O", "O", "O", "O", "O", "O", "O", "O", "Nb", "Nb", "Nb", "Nb", "Nb", "Nb", "Nb", "Nb", "Nb", "Nb", "Nb", "K", "K", "K", "Ag", "Ag", "Ag", "K", "K", "Ag", "Ag", "Ag", "O", "O", "O", "O", "O", "O", "O", "O", "O", "O", "O", "O", "O", "O", "O", "O", "O", "O", "O", "O", "O", "O", "O", "O", "O", "O", "O", "O", "O", "O", "O", "O", "O", "O", "O", "O", "O", "O", "O", "Nb", "Nb", "Nb", "Nb", "Nb", "Nb", "Nb", "Nb", "Nb", "Nb", "Nb", "Nb", "Nb", "K", "K", "K", "K", "K", "K", "K", "K", "K", "K", "K", "K", "K"], "cell": [[5.652, 0.0, 0.0], [0.0, 5.652, 0.0], [0.0, 0.0, 47.811553]], "positions": [[1.413291, 1.412703, 47.80991], [1.413291, 1.412703, 7.938977], [1.413291, 1.412703, 15.879597], [4.240453, 1.414443, 7.940719], [4.240453, 1.414443, 15.881339], [1.411547, 4.237557, 47.811454], [1.411547, 4.237557, 7.940521], [1.411547, 4.237557, 15.881141], [4.238709, 4.239297, 7.942263], [4.238709, 4.239297, 15.882883], [0.000797, 0.001142, 1.985155], [0.000797, 0.001142, 9.925775], [0.000797, 0.001142, 17.866395], [2.824466, 2.825104, 1.985155], [2.824466, 2.825104, 9.925775], [2.824466, 2.825104, 17.866395], [1.413291, 1.412703, 3.971953], [1.413291, 1.412703, 11.912573], [1.413291, 1.412703, 19.853193], [4.240453, 1.414443, 3.970211], [4.240453, 1.414443, 11.910831], [4.240453, 1.414443, 19.851451], [1.411547, 4.237557, 3.970409], [1.411547, 4.237557, 11.911029], [1.411547, 4.237557, 19.851649], [4.238709, 4.239297, 3.968667], [4.238709, 4.239297, 11.909287], [4.238709, 4.239297, 19.849907], [5.651203, 5.650858, 5.955465], [5.651203, 5.650858, 13.896085], [2.827534, 2.826896, 5.955465], [2.827534, 2.826896, 13.896085], [2.827534, 2.826896, 21.836705], [-0.0, -0.0, -0.0], [-0.0, -0.0, 7.94062], [-0.0, -0.0, 15.88124], [2.826, 2.826, 7.94062], [2.826, 2.826, 15.88124], [-0.0, -0.0, 3.97031], [-0.0, -0.0, 11.91093], [-0.0, -0.0, 19.85155], [2.826, 2.826, 3.97031], [2.826, 2.826, 11.91093], [2.826, 2.826, 19.85155], [2.8258, 5.9e-05, 1.985155], [2.8258, 5.9e-05, 9.925775], [2.8258, 5.9e-05, 17.866395], [5.651924, 2.825878, 1.985155], [5.651924, 2.825878, 9.925775], [5.651924, 2.825878, 17.866395], [2.8262, 5.651941, 5.955465], [2.8262, 5.651941, 13.896085], [7.6e-05, 2.826122, 5.955465], [7.6e-05, 2.826122, 13.896085], [7.6e-05, 2.826122, 21.836705], [1.413109, 1.412932, 23.83455], [1.413109, 1.412932, 31.826811], [1.413109, 1.412932, 39.819072], [4.239109, 1.413068, 23.83499], [4.239109, 1.413068, 31.827251], [4.239109, 1.413068, 39.819512], [4.239109, 1.413068, 0.00022], [1.412891, 4.238932, 23.83455], [1.412891, 4.238932, 31.826811], [1.412891, 4.238932, 39.819072], [4.238891, 4.239068, 23.83499], [4.238891, 4.239068, 31.827251], [4.238891, 4.239068, 39.819512], [4.238891, 4.239068, 0.00022], [5.651492, 5.651653, 25.832835], [5.651492, 5.651653, 33.825096], [5.651492, 5.651653, 41.817357], [2.826508, 2.825653, 25.832835], [2.826508, 2.825653, 33.825096], [2.826508, 2.825653, 41.817357], [1.413109, 1.412932, 27.83112], [1.413109, 1.412932, 35.823381], [1.413109, 1.412932, 43.815642], [4.239109, 1.413068, 27.83068], [4.239109, 1.413068, 35.822941], [4.239109, 1.413068, 43.815202], [1.412891, 4.238932, 27.83112], [1.412891, 4.238932, 35.823381], [1.412891, 4.238932, 43.815642], [4.238891, 4.239068, 27.83068], [4.238891, 4.239068, 35.822941], [4.238891, 4.239068, 43.815202], [0.000508, 0.000347, 21.836705], [0.000508, 0.000347, 29.828966], [0.000508, 0.000347, 37.821227], [0.000508, 0.000347, 45.813488], [2.825492, 2.826347, 29.828966], [2.825492, 2.826347, 37.821227], [2.825492, 2.826347, 45.813488], [-0.0, -0.0, 23.83477], [-0.0, -0.0, 31.827031], [-0.0, -0.0, 39.819292], [2.826, 2.826, 23.83477], [2.826, 2.826, 31.827031], [2.826, 2.826, 39.819292], [2.826, 2.826, 0.0], [-0.0, -0.0, 27.8309], [-0.0, -0.0, 35.823161], [-0.0, -0.0, 43.815422], [2.826, 2.826, 27.8309], [2.826, 2.826, 35.823161], [2.826, 2.826, 43.815422], [2.825328, 5.651693, 25.832835], [2.825328, 5.651693, 33.825096], [2.825328, 5.651693, 41.817357], [0.000672, 2.825693, 25.832835], [0.000672, 2.825693, 33.825096], [0.000672, 2.825693, 41.817357], [2.826672, 0.000307, 21.836705], [2.826672, 0.000307, 29.828966], [2.826672, 0.000307, 37.821227], [2.826672, 0.000307, 45.813488], [5.651328, 2.826307, 29.828966], [5.651328, 2.826307, 37.821227], [5.651328, 2.826307, 45.813488]]}, "structure_after_relaxing_A": {"symbols": ["O", "O", "O", "O", "O", "O", "O", "O", "O", "O", "O", "O", "O", "O", "O", "O", "O", "O", "O", "O", "O", "O", "O", "O", "O", "O", "O", "O", "O", "O", "O", "O", "O", "Nb", "Nb", "Nb", "Nb", "Nb", "Nb", "Nb", "Nb", "Nb", "Nb", "Nb", "K", "K", "K", "Ag", "Ag", "Ag", "K", "K", "Ag", "Ag", "Ag", "O", "O", "O", "O", "O", "O", "O", "O", "O", "O", "O", "O", "O", "O", "O", "O", "O", "O", "O", "O", "O", "O", "O", "O", "O", "O", "O", "O", "O", "O", "O", "O", "O", "O", "O", "O", "O", "O", "O", "Nb", "Nb", "Nb", "Nb", "Nb", "Nb", "Nb", "Nb", "Nb", "Nb", "Nb", "Nb", "Nb", "K", "K", "K", "K", "K", "K", "K", "K", "K", "K", "K", "K", "K"], "cell": [[5.652, 0.0, 0.0], [0.0, 5.652, 0.0], [0.0, 0.0, 47.811553]], "positions": [[1.413128, 1.412988, 47.809547], [1.413291, 1.412703, 7.938977], [1.414211, 1.411815, 15.880378], [4.240453, 1.414443, 7.940719], [4.241201, 1.413437, 15.881933], [1.412777, 4.238568, 47.811075], [1.411547, 4.237557, 7.940521], [1.412723, 4.236977, 15.881153], [4.238709, 4.239297, 7.942263], [4.239694, 4.238288, 15.882522], [-0.000339, 0.001306, 1.983512], [0.000797, 0.001142, 9.925775], [0.002346, -0.000928, 17.868546], [2.824184, 2.825719, 1.983516], [2.824466, 2.825104, 9.925775], [2.825971, 2.82354, 17.868532], [1.41153, 1.413016, 3.971413], [1.413291, 1.412703, 11.912573], [1.414797, 1.409753, 19.852762], [4.23821, 1.413737, 3.969973], [4.240453, 1.414443, 11.910831], [4.240831, 1.411502, 19.851836], [1.410886, 4.238342, 3.970277], [1.411547, 4.237557, 11.911029], [1.412502, 4.235226, 19.852323], [4.237391, 4.239184, 3.968958], [4.238709, 4.239297, 11.909287], [4.239195, 4.237278, 19.85131], [5.649806, 5.650686, 5.954756], [5.651203, 5.650858, 13.896085], [2.826388, 2.826681, 5.954783], [2.827534, 2.826896, 13.896085], [2.827396, 2.824206, 21.841948], [0.000363, 0.000108, -0.000432], [0.0, 0.0, 7.94062], [0.000878, -0.00088, 15.882523], [2.826, 2.826, 7.94062], [2.82688, 2.825127, 15.882517], [-0.001458, 2.8e-05, 3.969742], [0.0, 0.0, 11.91093], [0.000929, -0.002398, 19.855413], [2.824573, 2.826031, 3.969757], [2.826, 2.826, 11.91093], [2.826819, 2.823554, 19.855367], [2.825293, 0.000346, 1.981681], [2.8258, 5.9e-05, 9.925775], [2.82709, -0.001964, 17.868494], [5.65147, 2.826059, 1.992251], [5.651924, 2.825878, 9.925775], [5.652964, 2.824257, 17.867155], [2.824993, 5.652023, 5.954607], [2.8262, 5.651941, 13.896085], [-0.000728, 2.825983, 5.956642], [7.6e-05, 2.826122, 13.896085], [0.000526, 2.824238, 21.826954], [1.413652, 1.413705, 23.831736], [1.413109, 1.412932, 31.826811], [1.413415, 1.414743, 39.818598], [4.24034, 1.413644, 23.831953], [4.239109, 1.413068, 31.827251], [4.239535, 1.414452, 39.817611], [4.239419, 1.413229, -0.00153], [1.413438, 4.23879, 23.831954], [1.412891, 4.238932, 31.826811], [1.413728, 4.240683, 39.818996], [4.24014, 4.23915, 23.832369], [4.238891, 4.239068, 31.827251], [4.23966, 4.240466, 39.817979], [4.239513, 4.23861, -0.000811], [5.654378, 5.654922, 25.830084], [5.651492, 5.651653, 33.825096], [5.654107, 5.65409, 41.816266], [2.826772, 2.828815, 25.830004], [2.826508, 2.825653, 33.825096], [2.827345, 2.827874, 41.816218], [1.413735, 1.41611, 27.827723], [1.413109, 1.412932, 35.823381], [1.414546, 1.414652, 43.814282], [4.24061, 1.416226, 27.828397], [4.239109, 1.413068, 35.822941], [4.241039, 1.413857, 43.815137], [1.413907, 4.241579, 27.827629], [1.412891, 4.238932, 35.823381], [1.41525, 4.240052, 43.814215], [4.24027, 4.241525, 27.82833], [4.238891, 4.239068, 35.822941], [4.242016, 4.239195, 43.814926], [-0.000313, -0.002364, 21.842035], [-1.7e-05, 0.001344, 29.827864], [0.000508, 0.000347, 37.821227], [0.001106, -0.000382, 45.811599], [2.82685, 2.827406, 29.827812], [2.825492, 2.826347, 37.821227], [2.828065, 2.826262, 45.811592], [0.000883, 0.000305, 23.830591], [0.0, 0.0, 31.827031], [0.000657, 0.001524, 39.819076], [2.827018, 2.826332, 23.830531], [2.826, 2.826, 31.827031], [2.826568, 2.827516, 39.81906], [2.826128, 2.825954, -0.000439], [0.001102, 0.002704, 27.829246], [0.0, 0.0, 35.823161], [0.002173, 0.000993, 43.814477], [2.827069, 2.828718, 27.82918], [2.826, 2.826, 35.823161], [2.828173, 2.827012, 43.814447], [2.827799, 5.654276, 25.833151], [2.825328, 5.651693, 33.825096], [2.828084, 5.653587, 41.815287], [0.000627, 2.828195, 25.826022], [0.000672, 2.825693, 33.825096], [0.000908, 2.827494, 41.815429], [2.826335, -0.001609, 21.841453], [2.826154, 0.001385, 29.829563], [2.826672, 0.000307, 37.821227], [2.826961, 0.000244, 45.809255], [5.652824, 2.827398, 29.829518], [5.651328, 2.826307, 37.821227], [5.654051, 2.826165, 45.816618]]}}, "run_times": ["r²SCAN relaxation of a strained layer in the DFT code, 4 runs (20 atoms): 16 to 94 s each on 16 vCPUs (AMD EPYC, Intel Xeon).", "r²SCAN bands and permittivity of a strained layer in the DFT code, 2 runs (20 atoms): 78 to 139 s each on 16 vCPUs (Intel Xeon).", "r²SCAN, HSE06, dielectric-dependent hybrid and spin–orbit levels of a strained layer in the DFT code, 2 runs (20 atoms): 92 to 215 s each on 16 vCPUs (AMD EPYC, Intel Xeon).", "r²SCAN relaxation of the superlattice (120 atoms): 205 s on 16 vCPUs (Intel Xeon)."]}